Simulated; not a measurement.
{"title": "Cl* + H* → HCl(g), at facing atoms of two dimer rows (Ge–Cl and Sn–H) on Ge(001)-2×1", "sort": "recombinative desorption", "process": "epitaxy on Ge from the vapour, or its doping, pretreatment or contamination", "equation": "Cl* + H* → HCl(g)", "surface": "Ge(001)-2×1: rows of dimers, eight to a cell. It is clean but for the reacting site. The site is facing atoms of two dimer rows (Ge and Sn), of which the first bears Cl and the second H. In the equation, * marks a group on the surface.", "series": [{"series": "recombinative desorption, as the site's atoms change (reaction: Cl* + H* → HCl(g); crystal: Ge; face: (001)-2×1; cover of the other sites: none; site: facing atoms of two dimer rows)", "what_changes": "the site's atoms", "here": "at facing atoms of two dimer rows (Ge–Cl and Sn–H)"}, {"series": "recombinative desorption, as the site changes (reaction: Cl* + H* → HCl(g); crystal: Ge; face: (001)-2×1; cover of the other sites: none; site's atoms: Ge and Sn)", "what_changes": "the site", "here": "at facing atoms of two dimer rows (Ge–Cl and Sn–H)"}, {"series": "recombinative desorption, as the reaction changes (crystal: Ge; face: (001)-2×1; cover of the other sites: none; site: facing atoms of two dimer rows; site's atoms: Ge and Sn)", "what_changes": "the reaction", "here": "Cl* + H* → HCl(g), at facing atoms of two dimer rows (Ge–Cl and Sn–H)"}, {"series": "recombinative desorption, as the cover of the other sites changes (reaction: Cl* + H* → HCl(g); crystal: Ge; face: (001)-2×1; at facing atoms of two dimer rows (Ge–Cl and Sn–H))", "what_changes": "the cover of the other sites", "here": "none"}], "method": {"slab": "The slab has 7 atomic layers, and was built at the bulk's r²SCAN+rVV10 lattice constants. Its lowest two layers are held, as is the underside's ending of H. The top's reconstruction and cover were chosen, and weren't tested against others. For this record DFT relaxed all but the 64 held atoms of the slab's 146 (SnGe₁₁₁H₃₃Cl), in a periodic cell of 16.00 by 16.00 Å at 90° (2.56 nm²) that is 25 Å high.", "dft": "Plane-wave PAW DFT in our DFT code, with a cutoff of 510 eV (around which the plane waves fade out), the single k-point (0.25, 0.25), Gaussian smearing of 0.02 eV and a dipole correction. Each gas is one molecule in a box, at the same cutoff. Structures were converged on r²SCAN+rVV10's own forces, to 0.03 eV/Å unless a doubt says otherwise, by our optimiser, in which a learned potential only chooses the next point. Each energy is then a single point with a search for lower electronic states, magnetic ones included. The values in HSE06-D3(BJ), rev-vdW-DF2 and RPBE are such single points on r²SCAN+rVV10's structures, and not those methods' own minima or saddles. RPBE has no dispersion term, so can put a state that dispersion binds, as it does a large adsorbed molecule, far too high.", "search": "Paths were searched with the potential PET-MAD (PET-MAD-S 1.6, learned from r²SCAN without spin), with D3(BJ) added. From 1 choice of reacting atoms it relaxed 95 poses with the bonds half made, tried to climb from 1 of them to saddles, and drove the bonds from 10 other starts, and found 11 paths, repeats included. One of the lowest paths was then tried in DFT. Each saddle has a negative curvature in DFT, and was followed down on both sides. A lower path, or another reaction altogether, may exist.", "zero_point_terms": "They are harmonic, from the vibrations of 10 atoms at and around the reacting bonds, with all the others held. Each is for r²SCAN+rVV10's own states, and needn't suit a method whose value is between others."}, "known_errors": ["This sort of step missed our check against measurements. Against 6 measured barriers to the desorption of H₂ from Si, Ge and diamond, and of HCl and HBr from Ge, with zero-point terms added and the lowest of our mechanisms for each, r²SCAN+rVV10 was off by 0.33 eV on average (15% of their mean size), and too high in 4. On the same structures the error was 0.34 eV (15%) in HSE06-D3(BJ), 0.43 eV (19%) in rev-vdW-DF2, 0.49 eV (21%) in RPBE. Of 8 differences over 0.3 eV between those cases, r²SCAN+rVV10 had the right sign in 8, and was off by 0.63 eV (39%) on average. Most of the references rest on desorption peaks with an assumed prefactor, and are uncertain by about 15%. The largest misses, on diamond, are each for one mechanism. ", "In 94 random steps of this kind, a second search with two to four times the tries found a path more than 0.1 eV lower, or one with no barrier, in 6, where barriers averaged 1.0 eV. Six slower ones hadn't ended, and neither search can find a mechanism that wasn't among its routes.", "On our structures, mostly of non-metals, VASP's single points repeated 133 of r²SCAN+rVV10's barriers to 0.008 eV on average (1% of their mean size), and 159 reaction energies to 0.012 eV (1%). A finer k-mesh moved such values by under 0.01 eV on average (under 1%), and by 0.17 eV at most.", "Energies are electronic ones, extrapolated to no smearing, with no zero-point, thermal or entropy terms and no spin–orbit coupling. They hold for this slab and coverage, and the slab's size wasn't varied for this case."], "reacting_bonds": {"site_and_mechanism": "the two groups join and leave", "bonds_to_form": ["Cl146–H145"], "bonds_to_break": ["Sn10–H145"], "bonds_free_to_break_or_stay": ["Ge11–Cl146"]}, "outcome": "One saddle was found on the path. The path's largest rise is from the surface before the step to the products apart.", "values": [{"quantity": "barrier", "definition": "The energy of the saddle less that of the surface before the step.", "eV": {"r²SCAN+rVV10": 1.08, "HSE06-D3(BJ)": 1.12, "rev-vdW-DF2": 0.85, "RPBE": 0.91}, "agreement": "The slab's 3 methods with dispersion span 0.27 eV, or 25% of r²SCAN+rVV10's value.", "zero_point_term_to_add_eV": {"r²SCAN+rVV10": -0.09}}, {"quantity": "reverse barrier", "definition": "The energy of the saddle less that of the path's end.", "eV": {"r²SCAN+rVV10": 0.17, "HSE06-D3(BJ)": 0.32, "rev-vdW-DF2": 0.18, "RPBE": 0.28}, "agreement": "The slab's 3 methods with dispersion span 0.15 eV, or 88% of r²SCAN+rVV10's value.", "zero_point_term_to_add_eV": {"r²SCAN+rVV10": -0.09}}, {"quantity": "largest rise", "definition": "Each method's own largest rise from one state to a later one, between the reactants and the products, among the states that it calculated. In r²SCAN+rVV10 it's from the surface before the step to the products apart.", "eV": {"r²SCAN+rVV10": 1.25, "HSE06-D3(BJ)": 1.18, "rev-vdW-DF2": 0.97, "RPBE": 0.91}, "agreement": "The slab's 3 methods with dispersion span 0.28 eV, or 22% of r²SCAN+rVV10's value.", "zero_point_term_to_add_eV": {"r²SCAN+rVV10": -0.03}}, {"quantity": "reaction energy", "definition": "The energy of the products apart less that of the surface before the step. It's negative where the step releases energy. The surface after is the lowest of 3 relaxed forms.", "eV": {"r²SCAN+rVV10": 1.25, "HSE06-D3(BJ)": 1.18, "rev-vdW-DF2": 0.97, "RPBE": 0.63}, "agreement": "The slab's 3 methods with dispersion agree on the sign, and span 0.28 eV, or 22% of r²SCAN+rVV10's value. RPBE, without dispersion, has the same sign as r²SCAN+rVV10.", "zero_point_term_to_add_eV": {"r²SCAN+rVV10": -0.03}}, {"quantity": "reaction energy before anything leaves", "definition": "The energy of the path's end less that of the surface before the step.", "eV": {"r²SCAN+rVV10": 0.91, "HSE06-D3(BJ)": 0.8, "rev-vdW-DF2": 0.66, "RPBE": 0.64}, "agreement": "The slab's 3 methods with dispersion agree on the sign, and span 0.25 eV, or 27% of r²SCAN+rVV10's value. RPBE, without dispersion, has the same sign as r²SCAN+rVV10.", "zero_point_term_to_add_eV": {"r²SCAN+rVV10": 0.0}}, {"quantity": "desorption energy of what leaves", "definition": "The energy of the products apart less that of the path's end. It includes the surface's relaxation afterwards, and no barrier to it was searched for.", "eV": {"r²SCAN+rVV10": 0.35, "HSE06-D3(BJ)": 0.38, "rev-vdW-DF2": 0.31, "RPBE": -0.01}, "agreement": "The slab's 3 methods with dispersion agree on the sign, and span 0.07 eV, or 20% of r²SCAN+rVV10's value.", "zero_point_term_to_add_eV": {"r²SCAN+rVV10": -0.03}}], "rate_constants": {"about": "log₁₀ of rates in s⁻¹ over one saddle at one site, by harmonic transition-state theory. Each takes its method's energies, and r²SCAN+rVV10's quantum vibrations of the atoms that the zero-point terms cover, with those under 50 cm⁻¹ raised to that. The spread is that of the methods with dispersion. It isn't the whole error, since tunnelling, other paths, anharmonic motion and the other atoms' entropy are left out. None is given where a barrier is too low for the theory, or from a molecule that the method binds by under 3kT. They haven't been checked against measurements, and aren't rates of growth or etching.", "tables": [{"of": "From the surface before the step over the saddle. The products lie above this saddle, so the whole step can be far slower.", "rates": [{"celsius": 300, "log10_per_second": {"r²SCAN+rVV10": 4.2, "HSE06-D3(BJ)": 3.8, "rev-vdW-DF2": 6.2, "RPBE": 5.6}, "spread_in_decades": 2.4}, {"celsius": 400, "log10_per_second": {"r²SCAN+rVV10": 5.5, "HSE06-D3(BJ)": 5.2, "rev-vdW-DF2": 7.2, "RPBE": 6.7}, "spread_in_decades": 2.0}, {"celsius": 500, "log10_per_second": {"r²SCAN+rVV10": 6.5, "HSE06-D3(BJ)": 6.2, "rev-vdW-DF2": 8.0, "RPBE": 7.5}, "spread_in_decades": 1.8}]}, {"of": "Backwards from the path's end over the saddle. The molecule can desorb instead, so this doesn't rank gases by how readily they react.", "rates": [{"celsius": 300, "log10_per_second": {"r²SCAN+rVV10": 11.1, "HSE06-D3(BJ)": 9.8, "rev-vdW-DF2": 10.9, "RPBE": null}, "spread_in_decades": 1.3}, {"celsius": 400, "log10_per_second": {"r²SCAN+rVV10": 11.2, "HSE06-D3(BJ)": 10.1, "rev-vdW-DF2": 11.1, "RPBE": null}, "spread_in_decades": 1.1}, {"celsius": 500, "log10_per_second": {"r²SCAN+rVV10": 11.3, "HSE06-D3(BJ)": 10.3, "rev-vdW-DF2": 11.1, "RPBE": null}, "spread_in_decades": 1.0}]}]}, "states": {"about": "All of these are r²SCAN+rVV10's, unless a key names another method. An atom's number is its place in the cell, and a bonded neighbour is any atom within about 1.3 times the sum of the covalent radii, which at a saddle can be a mere contact. Energies count from the surface before the step, with any arriving gas far away. An imaginary wavenumber is from DFT's curvature along a direction that the optimiser's model gave, so its size is a lower limit. Stiff vibrations are the harmonic ones above 1300 cm⁻¹, of the atoms around the reacting bonds alone. Bader's charges are left out where their basins were doubtful, and on a slab with covalent bonds between like atoms, where their signs can mislead. Löwdin's are on another scale, and are too positive by the electrons that their orbitals miss, as their mean shows. A slab's gap and edges are those of the whole thin slab at its k-points, surface states and underside included, so they aren't the material's own. Those points omit Γ, so they can overstate even the slab's gap, and serve only to compare states. Where a molecule has no bound empty level, its LUMO is a state of its box. The dipole is the whole cell's, and is positive where its positive end is on top.", "in_order": [{"state": "the surface before the step", "is": "a minimum", "energy_eV": 0.0, "lengths_Å": {"Cl146–H145": 4.07, "Sn10–H145": 1.71, "Ge11–Cl146": 2.22}, "stiff_vibrations_per_cm": [1879], "bonded_neighbours_Å": {"Sn10": "H145 1.71, Ge26 2.62, Ge22 2.62, Ge9 2.68", "Ge11": "Cl146 2.22, Ge23 2.47, Ge27 2.47, Ge12 2.60", "H145": "Sn10 1.71", "Cl146": "Ge11 2.22"}, "loewdin_charges_e": {"Sn10": 0.38, "Ge11": 0.28, "H145": -0.05, "Cl146": -0.3, "mean of all atoms": 0.03}, "gap_eV": {"r²SCAN+rVV10": 0.57, "HSE06-D3(BJ)": 0.89}, "band_edges_from_the_vacuum_eV": {"r²SCAN+rVV10": {"highest_filled": -5.24, "lowest_empty": -4.67}, "HSE06-D3(BJ)": {"highest_filled": -5.34, "lowest_empty": -4.44}}, "dipole_e_Å": -0.32}, {"state": "the path's start", "is": "a minimum", "energy_eV": 0.0, "lengths_Å": {"Cl146–H145": 4.05, "Sn10–H145": 1.71, "Ge11–Cl146": 2.22}}, {"state": "the saddle", "is": "a saddle", "energy_eV": 1.08, "lengths_Å": {"Cl146–H145": 1.58, "Sn10–H145": 2.06, "Ge11–Cl146": 2.54}, "angles_deg": {"Sn10–H145–Cl146": 168, "Ge11–Cl146–H145": 119}, "imaginary_wavenumber_per_cm": 619, "bonded_neighbours_Å": {"Sn10": "H145 2.06, Ge22 2.66, Ge26 2.66, Ge9 2.77", "Ge11": "Ge23 2.45, Ge27 2.45, Ge12 2.66, Cl146 2.54", "H145": "Cl146 1.58, Sn10 2.06", "Cl146": "H145 1.58, Ge11 2.54"}, "loewdin_charges_e": {"Sn10": 0.14, "Ge11": 0.22, "H145": 0.11, "Cl146": -0.17, "mean of all atoms": 0.03}, "gap_eV": {"r²SCAN+rVV10": 0.67, "HSE06-D3(BJ)": 1.02}, "dipole_e_Å": -0.13}, {"state": "the path's end", "is": "a minimum", "energy_eV": 0.91, "lengths_Å": {"Cl146–H145": 1.31, "Sn10–H145": 2.85, "Ge11–Cl146": 2.91}, "stiff_vibrations_per_cm": [2572], "bonded_neighbours_Å": {"Sn10": "Ge26 2.71, Ge22 2.71, Ge9 2.75", "Ge11": "Ge23 2.45, Ge27 2.45, Ge12 2.57", "H145": "Cl146 1.31", "Cl146": "H145 1.31"}, "loewdin_charges_e": {"Sn10": 0.02, "Ge11": 0.21, "H145": 0.24, "Cl146": -0.09, "mean of all atoms": 0.03}, "gap_eV": {"r²SCAN+rVV10": 0.75, "HSE06-D3(BJ)": 1.1}, "dipole_e_Å": -0.04}, {"state": "the surface after the step", "is": "a minimum", "bonded_neighbours_Å": {"Sn10": "Ge22 2.72, Ge26 2.72, Ge9 2.75", "Ge11": "Ge27 2.44, Ge23 2.44, Ge12 2.53"}, "loewdin_charges_e": {"Sn10": 0.09, "Ge11": 0.2, "mean of all atoms": 0.03}, "gap_eV": {"r²SCAN+rVV10": 0.74, "HSE06-D3(BJ)": 1.09}, "band_edges_from_the_vacuum_eV": {"r²SCAN+rVV10": {"highest_filled": -5.12, "lowest_empty": -4.38}, "HSE06-D3(BJ)": {"highest_filled": -5.21, "lowest_empty": -4.12}}, "dipole_e_Å": -0.07}, {"state": "the leaving gas", "is": "a molecule of HCl", "lengths_Å": {"Cl146–H145": 1.28}, "stiff_vibrations_per_cm": [2970], "bonded_neighbours_Å": {"H145": "Cl146 1.28", "Cl146": "H145 1.28"}, "loewdin_charges_e": {"H145": 0.28, "Cl146": -0.19, "mean of all atoms": 0.05}, "homo_lumo_gap_eV": {"r²SCAN+rVV10": 7.77, "HSE06-D3(BJ)": 8.29}}]}, "structures": {"about": "Positions in Å of the reacting groups and the atoms that hold them, with the vacuum along +z. The slab is periodic in its plane, so two bonded atoms may be printed a cell apart. The minima and saddles are r²SCAN+rVV10's.", "the path's start": "Ge9 0.66 8.00 14.96; Sn10 3.29 8.00 15.50; Ge11 8.82 8.00 15.28; Ge12 11.36 8.00 15.81; Ge22 3.99 5.93 14.05; Ge23 8.14 5.92 14.14; Ge26 3.99 10.07 14.06; Ge27 8.14 10.08 14.14; H145 3.69 8.00 17.16; Cl146 7.75 8.00 17.22", "the saddle": "Ge9 0.91 8.00 15.05; Sn10 3.58 8.00 15.75; Ge11 8.69 8.00 15.11; Ge12 11.24 8.00 15.86; Ge22 3.96 6.01 14.04; Ge23 8.08 5.87 14.07; Ge26 3.96 10.00 14.04; Ge27 8.08 10.13 14.07; H145 5.44 8.00 16.63; Cl146 6.98 8.00 16.99", "the path's end": "Ge9 0.89 8.00 15.00; Sn10 3.46 8.00 15.94; Ge11 8.90 8.00 14.97; Ge12 11.35 8.00 15.78; Ge22 3.94 6.07 14.11; Ge23 8.09 5.86 14.09; Ge26 3.94 9.94 14.11; Ge27 8.09 10.14 14.09; H145 6.13 7.99 16.94; Cl146 7.34 7.99 17.43"}, "run_times": ["relaxations with the learned potential PET-MAD and D3(BJ) (146 atoms): 92 s on 8 vCPUs (AMD EPYC).", "r²SCAN+rVV10 relaxation in our DFT code, with the learned potential PET-MAD choosing the steps, 9 runs (144 to 148 atoms): 129 to 387 s each on 16 vCPUs (AMD EPYC, Intel Xeon).", "r²SCAN+rVV10 single point in our DFT code, with a search for lower electronic states, 12 runs (144 to 146 atoms): 232 to 1,489 s each on 16 vCPUs (AMD EPYC, AMD EPYC 9755, Intel Xeon).", "search for the step's paths with the learned potential PET-MAD and D3(BJ) (146 atoms): 389 s on 16 vCPUs (Intel Xeon).", "r²SCAN+rVV10 search for saddles and their ends in our DFT code, with the learned potential PET-MAD choosing the steps (146 atoms): 1,934 s on 16 vCPUs (AMD EPYC).", "r²SCAN+rVV10 relaxation of a molecule in our DFT code, with the learned potential PET-MAD choosing the steps (2 atoms): 13 s on 8 vCPUs (AMD EPYC).", "r²SCAN+rVV10 single point of a molecule in our DFT code, with a search for lower electronic states (2 atoms): 18 s on 8 vCPUs (AMD EPYC 9755).", "rev-vdW-DF2 single point of a molecule in our DFT code, with a search for lower electronic states (2 atoms): 15 s on 8 vCPUs (AMD EPYC 9755).", "RPBE single point of a molecule in our DFT code, with a search for lower electronic states (2 atoms): 10 s on 8 vCPUs (AMD EPYC 9755).", "HSE06-D3(BJ) single point of a molecule in our DFT code, with a search for lower electronic states (2 atoms): 16 s on 8 vCPUs (AMD EPYC 9755).", "rev-vdW-DF2 single point in our DFT code, with a search for lower electronic states (146 atoms): 145 s on 16 vCPUs (AMD EPYC).", "RPBE single point in our DFT code, with a search for lower electronic states (146 atoms): 244 s on 16 vCPUs (AMD EPYC).", "HSE06-D3(BJ) single point in our DFT code, with a search for lower electronic states (146 atoms): 39 s on one H100.", "rev-vdW-DF2 single points on 3 structures in our DFT code, with a search for lower electronic states (146 atoms): 551 s on 16 vCPUs (AMD EPYC).", "RPBE single points on 3 structures in our DFT code, with a search for lower electronic states (146 atoms): 782 s on 16 vCPUs (AMD EPYC 9755).", "HSE06-D3(BJ) single points on 3 structures in our DFT code, with a search for lower electronic states (146 atoms): 112 s on one H100.", "r²SCAN+rVV10 force constants by finite differences in our DFT code, 4 runs (144 to 146 atoms): 1,202 to 2,634 s each on 16 vCPUs (AMD EPYC, Intel Xeon).", "r²SCAN+rVV10 force constants by finite differences in our DFT code (2 atoms): 33 s on 8 vCPUs (AMD EPYC)."]}